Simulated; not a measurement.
{"material": "amorphous SiO₂/largely crystalline HfO₂ with an oxide layer of 75% Pm and 25% Sn", "family": "dipole layers between amorphous silica and largely crystalline hafnia", "design": {"dopant": "Sn", "codopant": "Pm", "share": 75}, "added_cations_1e14_per_cm2": {"Pm": 5.44, "Sn": 1.81}, "method": "Learned potentials made this structure. NEP89 quenched the two films, and PET-MAD relaxed them, and then, with every mass set to 25 u, melted the middle of the stack at 5000 K, held it at 3200 K for 4.5 ps, cooled it to 1400 K in 9 ps and then to 100 K, and relaxed it. r²SCAN in our DFT code at 500 eV (PAW, Γ point, dipole correction) then relaxed it for up to 12 steps, towards 0.12 eV/Å. Atoms tagged 0 stayed where the potentials put them, and those tagged 2 moved as one body. The undoped stacks' and crystalline oxides' values were calculated beforehand in our DFT code, with the same PAW files. A threshold shift is the vacuum step of a blank, which is the same stack with a layer of HfO₂, less this stack's. The learned potential is poor for open 4f shells, so it melted La in place of Pm, and only the DFT relaxation tells the two apart. There Pm is trivalent, with its 4f electrons held in the core, so their levels are left out of the gap.", "check_against_measurements": "This method missed its check: for six elements, differences between mean shifts were 0.32 V off, where 0.25 was allowed and predicting no change gives 0.44. That supports a large change's direction, and not its size. The other quantities are unchecked. No measured shift was compared for Pm. No measured shift was compared for Sn.", "limits": "There is no silicon channel, gate metal or fixed charge, and the layer was put at the interface by hand. The potentials have no explicit long-range electrostatics. PET-MAD's energies favour large dipoles more than r²SCAN's do, so it probably exaggerates differences between layers. The slab's free faces can set its gap. The melt's height is fixed by an assumed volume for each oxide, which the added thickness mostly repeats.", "note": "This is one small glass. Its step scatters from glass to glass by 0.6 to 1.2 V, depending on the layer, so only the mean of many is a prediction. A state's shares are as our DFT code divides it among the atoms, and another division would give other shares.", "caution": "Some of these results are doubtful; see the notes after them.", "zero_of_the_shifts": "The blank only adds HfO₂ to HfO₂, which should shift nothing, yet its vacuum step lies 0.26 ± 0.05 V from that of the stack with no layer, for an unknown cause. So the zero of these shifts is unsure by about that much, and those from the blank were mostly more negative than the measured ones.", "threshold_shift_of_all_cells_V": {"mean": -0.425, "standard_error": 0.08, "cells": 123, "mean_from_the_stack_with_no_layer": -0.168}, "r2SCAN": {"vacuum_step_hafnia_less_silica_eV": -2.039, "slab_gap_eV": 2.944, "highest_filled_state_shares": {"O": 0.93, "Si": 0.03, "Hf": 0.01, "Sn": 0.0, "Pm": 0.03}, "lowest_empty_state_shares": {"O": 0.55, "Si": 0.0, "Hf": 0.07, "Sn": 0.33, "Pm": 0.05}, "threshold_shift_V": 0.181, "largest_force_left_eV_per_angstrom": 0.62, "dopants": {"Pm": {"effective_coordination_number": 4.9, "oxygen_bond_angstrom": 2.34, "share_of_its_oxygens_on_Si": 0.31, "share_of_its_oxygens_on_Hf": 0.77}, "Sn": {"effective_coordination_number": 4.98, "oxygen_bond_angstrom": 2.039, "share_of_its_oxygens_on_Si": 0.1, "share_of_its_oxygens_on_Hf": 0.8}}, "Si_O_Si_bridges": 40, "oxygens_on_one_Si": 16, "O_O_bonds": 0}, "structure_from_the_learned_potentials": {"cell_angstrom": [10.5, 10.5, 30.0], "elements": "O O Si O Si O O O O O Si Si O O O O O O O Si O O Si O O O O O Si O O O O Si O Si O Si O O Si O O O Si O O O Si O Si Si Si Si Si O O O O O O O O O Si Si Si Si O Si O Si Hf O O O Hf Hf O O O O O O Hf Hf O O O O O O O O O O O O O O O Hf Hf O O Hf Hf O O Hf Hf O O O Hf O O Hf Hf Hf O Hf O O O O O Hf O O Hf Hf O Hf O O O O Hf Hf O O Hf Hf O O O O O Sn O Pm Pm Sn Pm O O O O Pm O O Pm O Pm", "tags": "000100110111100000111011001101010000010101100100101111111100111110000000112212212121222121111221222222112111122221221122112121122211211112121112111111111111111111111", "positions_angstrom": [[3.497, 2.172, 6.569], [4.709, 10.22, 8.896], [0.591, 2.062, 8.931], [7.451, 2.563, 9.509], [2.102, 1.363, 6.58], [1.678, 7.81, 5.472], [0.837, 2.087, 10.494], [1.992, 1.809, 12.69], [9.574, 1.588, 8.588], [8.67, 0.715, 10.892], [6.116, 3.449, 9.551], [10.499, 5.637, 12.155], [6.046, 3.861, 11.105], [1.025, 2.388, 5.914], [9.637, 4.157, 6.662], [4.038, 8.484, 6.124], [7.383, 0.137, 8.538], [5.687, 0.768, 6.729], [6.603, 7.231, 12.462], [3.636, 1.697, 12.624], [9.949, 6.129, 10.703], [10.448, 8.305, 9.205], [4.842, 9.991, 10.554], [1.001, 4.319, 11.924], [1.365, 6.654, 7.852], [8.922, 6.267, 8.283], [7.927, 7.754, 10.13], [2.186, 7.486, 10.105], [2.509, 8.99, 6.23], [8.521, 9.0, 12.3], [2.26, 10.498, 5.704], [4.216, 8.556, 10.89], [4.19, 7.248, 8.5], [8.236, 1.189, 9.407], [9.948, 6.637, 5.937], [6.011, 10.142, 7.871], [7.526, 5.428, 6.243], [3.782, 7.225, 10.078], [5.747, 3.474, 6.644], [4.878, 7.664, 14.885], [4.978, 2.168, 7.184], [0.741, 6.73, 13.037], [9.898, 2.449, 12.747], [4.911, 2.234, 8.827], [9.001, 5.64, 6.791], [6.339, 4.307, 18.322], [5.216, 6.1, 6.604], [1.629, 1.094, 8.128], [0.768, 2.712, 11.987], [0.963, 3.523, 8.291], [3.367, 7.481, 14.211], [9.33, 7.129, 9.592], [7.479, 0.073, 14.89], [4.558, 0.962, 15.494], [7.272, 8.36, 11.497], [4.32, 5.868, 10.675], [4.188, 3.181, 12.763], [3.845, 0.86, 14.015], [6.573, 4.87, 8.697], [2.074, 9.091, 7.782], [6.159, 0.913, 15.282], [4.186, 0.744, 11.397], [0.066, 10.399, 12.719], [3.882, 10.264, 16.354], [9.027, 0.037, 12.326], [6.244, 4.941, 7.09], [4.938, 7.596, 7.132], [1.471, 7.997, 8.778], [6.199, 8.6, 7.404], [1.042, 6.544, 6.253], [1.518, 5.007, 5.969], [0.704, 3.779, 6.689], [1.456, 10.235, 14.08], [10.455, 7.805, 20.172], [6.326, 6.504, 22.713], [9.826, 3.981, 22.523], [6.164, 3.853, 20.315], [8.075, 5.389, 23.005], [8.071, 9.268, 24.459], [2.787, 7.173, 19.14], [6.326, 3.98, 22.521], [6.953, 2.154, 20.17], [2.825, 6.503, 22.715], [5.732, 7.509, 18.985], [4.575, 5.39, 23.005], [1.074, 0.141, 22.991], [8.078, 6.829, 24.525], [8.228, 10.357, 20.837], [9.824, 1.26, 22.705], [8.569, 8.805, 18.503], [7.786, 3.354, 15.698], [1.423, 2.792, 20.534], [4.577, 5.308, 20.891], [4.573, 9.269, 24.463], [4.575, 6.828, 24.528], [1.047, 5.306, 20.874], [6.322, 9.232, 22.51], [4.573, 4.015, 24.474], [9.825, 6.506, 22.703], [4.573, 1.573, 24.52], [9.825, 9.235, 22.508], [6.326, 7.978, 24.096], [4.856, 5.037, 12.413], [2.358, 1.892, 18.182], [2.825, 9.23, 22.509], [2.647, 3.506, 16.916], [9.935, 9.658, 20.023], [1.078, 0.116, 20.849], [8.652, 7.283, 15.721], [1.074, 5.389, 23.004], [9.825, 7.977, 24.09], [1.076, 4.015, 24.476], [1.074, 1.572, 24.522], [4.076, 4.865, 16.459], [2.825, 7.978, 24.096], [2.824, 1.256, 22.704], [0.461, 9.067, 15.273], [6.823, 7.102, 14.593], [9.825, 2.722, 24.103], [6.324, 2.722, 24.102], [7.082, 9.067, 14.685], [2.77, 1.157, 20.19], [8.073, 4.015, 24.478], [2.486, 7.08, 15.527], [2.823, 3.979, 22.52], [4.161, 2.79, 20.126], [0.221, 10.19, 18.022], [4.573, 0.14, 22.99], [1.07, 6.828, 24.525], [6.324, 1.256, 22.707], [9.542, 8.884, 16.721], [2.833, 4.284, 20.381], [8.074, 1.573, 24.524], [9.969, 3.779, 20.288], [7.985, 4.884, 20.718], [1.406, 1.046, 15.709], [9.888, 5.084, 18.776], [1.073, 9.268, 24.462], [6.027, 4.2, 16.337], [8.074, 0.143, 22.99], [4.482, 0.156, 20.922], [9.237, 5.166, 13.12], [0.894, 6.509, 19.053], [2.825, 2.722, 24.099], [6.458, 6.164, 16.463], [4.398, 2.453, 16.14], [0.266, 7.334, 17.368], [8.615, 0.216, 16.048], [3.008, 9.961, 18.992], [6.568, 0.27, 19.632], [2.779, 8.856, 13.601], [7.885, 3.371, 13.236], [0.323, 6.202, 15.177], [2.104, 0.073, 17.336], [4.209, 7.065, 17.179], [8.049, 0.758, 13.491], [3.53, 6.214, 13.237], [0.938, 3.901, 16.061], [6.366, 9.685, 11.062], [4.177, 8.25, 20.501], [6.191, 5.033, 14.033], [2.283, 4.702, 18.483], [9.72, 2.334, 16.845], [9.569, 2.352, 19.027], [7.759, 6.545, 18.597]]}, "structure_after_r2SCAN": {"cell_angstrom": [10.5, 10.5, 30.0], "elements": "O O Si O Si O O O O O Si Si O O O O O O O Si O O Si O O O O O Si O O O O Si O Si O Si O O Si O O O Si O O O Si O Si Si Si Si Si O O O O O O O O O Si Si Si Si O Si O Si Hf O O O Hf Hf O O O O O O Hf Hf O O O O O O O O O O O O O O O Hf Hf O O Hf Hf O O Hf Hf O O O Hf O O Hf Hf Hf O Hf O O O O O Hf O O Hf Hf O Hf O O O O Hf Hf O O Hf Hf O O O O O Sn O Pm Pm Sn Pm O O O O Pm O O Pm O Pm", "tags": "000100110111100000111011001101010000010101100100101111111100111110000000112212212121222121111221222222112111122221221122112121122211211112121112111111111111111111111", "positions_angstrom": [[3.497, 2.172, 6.569], [4.709, 10.22, 8.896], [0.591, 2.062, 8.931], [7.46, 2.565, 9.532], [2.102, 1.363, 6.58], [1.678, 7.81, 5.472], [0.774, 2.064, 10.507], [1.975, 1.788, 12.631], [9.574, 1.588, 8.588], [8.635, 0.705, 10.903], [6.123, 3.445, 9.533], [10.453, 5.631, 12.059], [6.101, 3.859, 11.112], [1.025, 2.388, 5.914], [9.637, 4.157, 6.662], [4.038, 8.484, 6.124], [7.383, 0.137, 8.538], [5.687, 0.768, 6.729], [6.594, 7.178, 12.39], [3.628, 1.736, 12.488], [9.912, 6.095, 10.62], [10.448, 8.305, 9.205], [4.832, 9.974, 10.526], [0.961, 4.308, 11.883], [1.365, 6.654, 7.852], [8.922, 6.267, 8.283], [7.918, 7.782, 10.078], [2.177, 7.484, 10.11], [2.509, 8.99, 6.23], [8.458, 8.939, 12.32], [2.26, 10.498, 5.704], [4.226, 8.533, 10.885], [4.19, 7.248, 8.5], [8.236, 1.189, 9.407], [9.948, 6.637, 5.937], [6.011, 10.142, 7.871], [7.526, 5.428, 6.243], [3.766, 7.221, 10.054], [5.747, 3.474, 6.644], [5.029, 7.804, 14.673], [4.978, 2.168, 7.184], [0.725, 6.755, 12.871], [9.89, 2.441, 12.823], [4.911, 2.234, 8.827], [9.001, 5.64, 6.791], [6.229, 4.17, 18.061], [5.216, 6.1, 6.604], [1.629, 1.094, 8.128], [0.712, 2.711, 11.982], [0.963, 3.523, 8.291], [3.489, 7.642, 14.022], [9.324, 7.146, 9.552], [7.525, 0.037, 14.912], [4.509, 0.863, 15.367], [7.242, 8.335, 11.435], [4.303, 5.829, 10.587], [4.088, 3.246, 12.629], [3.917, 0.89, 13.845], [6.573, 4.87, 8.697], [2.074, 9.091, 7.782], [6.088, 0.583, 15.331], [4.171, 0.775, 11.292], [-0.008, 10.358, 12.703], [3.666, 10.202, 16.102], [8.952, -0.021, 12.308], [6.244, 4.941, 7.09], [4.938, 7.596, 7.132], [1.471, 7.997, 8.778], [6.199, 8.6, 7.404], [1.042, 6.544, 6.253], [1.518, 5.007, 5.969], [0.704, 3.779, 6.689], [1.529, 10.389, 13.879], [11.12, 7.85, 19.85], [6.197, 6.342, 22.272], [9.697, 3.819, 22.082], [5.963, 3.379, 19.895], [7.947, 5.226, 22.564], [7.943, 9.105, 24.018], [2.893, 6.596, 18.615], [6.197, 3.817, 22.08], [6.431, 1.55, 19.33], [2.697, 6.341, 22.274], [5.594, 8.346, 18.922], [4.446, 5.227, 22.564], [0.945, -0.021, 22.55], [7.95, 6.666, 24.084], [8.068, 10.11, 20.387], [9.696, 1.098, 22.264], [8.597, 8.297, 18.238], [7.652, 3.224, 15.39], [1.305, 2.654, 20.142], [4.541, 5.046, 20.435], [4.444, 9.106, 24.022], [4.447, 6.666, 24.087], [0.935, 5.172, 20.44], [6.194, 9.07, 22.069], [4.445, 3.852, 24.033], [9.697, 6.344, 22.262], [4.444, 1.411, 24.079], [9.697, 9.072, 22.067], [6.197, 7.816, 23.655], [4.842, 5.069, 12.312], [2.256, 1.693, 17.797], [2.697, 9.067, 22.068], [2.501, 3.338, 16.498], [9.913, 9.424, 19.655], [0.922, 0.021, 20.463], [8.84, 6.936, 15.36], [0.945, 5.227, 22.563], [9.697, 7.814, 23.649], [0.947, 3.853, 24.035], [0.946, 1.41, 24.081], [3.952, 4.824, 16.278], [2.697, 7.816, 23.655], [2.696, 1.093, 22.263], [0.671, 9.338, 15.368], [6.968, 6.986, 14.457], [9.696, 2.56, 23.662], [6.196, 2.559, 23.661], [7.531, 8.928, 15.012], [2.541, 1.08, 19.715], [7.945, 3.852, 24.037], [2.616, 7.232, 15.348], [2.695, 3.817, 22.079], [3.989, 2.611, 19.757], [-0.026, 10.072, 17.808], [4.445, -0.023, 22.548], [0.942, 6.665, 24.084], [6.196, 1.094, 22.266], [9.373, 8.72, 16.408], [2.721, 4.191, 19.944], [7.946, 1.41, 24.083], [9.863, 3.725, 19.871], [7.847, 4.59, 20.299], [1.396, 1.315, 15.438], [9.645, 5.217, 18.458], [0.945, 9.105, 24.021], [5.884, 4.114, 16.05], [7.946, -0.02, 22.549], [4.343, -0.082, 20.448], [9.184, 5.154, 13.005], [0.862, 6.349, 18.552], [2.696, 2.559, 23.658], [6.419, 6.146, 16.372], [4.436, 2.397, 15.933], [0.354, 7.328, 16.963], [8.706, 0.316, 15.973], [2.66, 9.704, 18.585], [6.2, -0.386, 19.668], [2.823, 8.974, 13.403], [7.871, 3.381, 13.036], [0.502, 6.142, 14.949], [1.768, -0.127, 16.906], [4.282, 7.098, 16.834], [7.938, 0.688, 13.452], [3.584, 6.328, 13.107], [0.864, 3.976, 15.62], [6.346, 9.679, 11.072], [3.399, 8.192, 20.08], [6.168, 4.999, 13.981], [1.895, 4.356, 18.091], [9.644, 2.415, 16.358], [9.436, 2.447, 18.53], [7.568, 6.198, 18.474]]}, "notes_on_the_results": {"known_limit": "Where our DFT code holds a lanthanide's 4f shell in the core, it uses pslibrary's PAW files with an added f projector. That projector was set by agreement with VASP, so a repeat in VASP isn't wholly independent. "}, "run_times": ["melt and quench of 2 cells with the learned potential PET-MAD, 64 runs (165 atoms): 2,199 to 6,314 s each on 4 vCPUs (AMD EPYC, Intel Xeon).", "r²SCAN relaxation in our DFT code, 126 runs (165 atoms): 157 to 1,215 s each on 16 vCPUs (AMD EPYC, Intel Xeon).", "HSE06 single point in our DFT code, 4 runs (165 atoms): 413 to 1,012 s each on 16 vCPUs (AMD EPYC, Intel Xeon)."]}